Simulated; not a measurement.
{"formula": "CaCo2Si", "space_group": "R-3m", "property": "magnetocrystalline anisotropy and orbital moments", "method": {"name": "r²SCAN with spin–orbit coupling, in the projected form, by second variation, summed by tetrahedra", "program": "dft", "known_error": "On 20 ferromagnetic metals in our tests, given their measured structures and orders, it had the measured easy direction for 16 and the anisotropy constant within a factor of two for 10, but another order can reverse its sign. r²SCAN has no unique form for spins that can tilt. On 60 random magnets with small cells, in the DFT code but with smearing, older PAW data and coarser k-meshes, the spin–orbit part in its multicollinear form, which we trust less, differed from the projected form's by a median of 21%, and had the other sign for 6. In the projected form, second variation came within 10% of self-consistent runs for 56 of the 58 of those that had both."}, "notes": ["The anisotropy is for 0 K, and includes the dipolar energy. We haven't tested the orbital moments against measurements.", "The remaining notes are on the crystal's structure and ground state.", "r²SCAN puts the magnetic metals Cr, Fe and Co too low in energy beside many of their compounds, so one that has been made can seem unstable, most of all where that element is among its competing phases.", "r²SCAN can give a metal moments that are too large, or that the real one lacks, and can choose the wrong order."], "structure": {"cell": {"a": 4.034, "c": 15.282}, "sites": [["Ca", "3a", 0, 0, 0], ["Co", "6c", 0, 0, 0.1797], ["Si", "3b", 0, 0, 0.5]], "relaxed_in": "r²SCAN", "starting_structure": "a calculated one from the Alexandria database"}, "values": {"anisotropy_constant_MJ_per_m3": -0.65, "anisotropy_energy_meV_per_magnetic_atom": -0.14, "easy_plane_at_right_angles_to": "c", "direction_is_clear_of_the_k_point_error": true, "field_that_turns_it_out_of_the_plane_T": 3.2, "spin_magnetisation_T": 0.5, "orbital_moments_μB": {"spins along c": {"Ca": 0.001, "Co": 0.053, "Si": 0.003}, "spins along a": {"Ca": -0.004, "Co": 0.062, "Si": 0.0}}}, "ground_state": {"method": "r²SCAN", "program": "dft", "energy_above_hull_meV_per_atom": 45, "magnetic_order": "ferromagnetic"}, "notes_on_the_results": {"notes": ["Spin–orbit coupling is added to the collinear state by second variation. In r²SCAN the spin moments within atomic spheres are Ca −0.05, Co 1.66 μB.", "The spins lie in the plane at right angles to c. Along c they cost 0.145 meV per magnetic atom more, so K = −0.65 MJ/m³, to within about 0.02 from the k-points and how they are summed.", "In meV per magnetic atom, the energy along a less that along c is made of −0.108 from spin–orbit coupling in second variation with smearing, −0.009 from removing the smearing and −0.028 from the dipolar fields between the atoms (without a sample's shape). Half the change in each element's spin–orbit energy is Ca −0.009, Co −0.104, Si +0.007. That splits what two elements cause together equally between them, and would add up to the first part if second order were exact.", "Orbital moments are means over a site's atoms, projected on orthogonalised (Löwdin) atomic orbitals, in second variation, and positive where parallel to the atom's spin.", "As a magnet it has no easy axis, and so no magnetic hardness.", "The dipolar part is summed over the spin density of the run without spin–orbit coupling. It leaves out each atom's field on itself, taking an atom to be all the points that lie nearest to it. With touching spheres as the atoms, it would be −0.030 meV per magnetic atom, in place of −0.028.", "In its projected form, r²SCAN sees the spin density only along the direction that is being tested, so a tilt of the spins away from that direction has no exchange field.", "The finest k-mesh has 5,400 points. The directions' energies are summed on it by tetrahedra, which have no smearing but converge more slowly with the k-mesh. The density, the spin and orbital moments and the elements' shares have a Gaussian smearing of 0.1 eV. The PAW data and the cutoff, of 561 eV, are the defaults of the DFT code."]}, "run_times": {"this_property": ["r²SCAN single point (4 atoms, 675 k-points, spin-polarised): 11 s on 4 vCPUs (Intel Xeon).", "NumPy and SciPy, dipolar sum over the spin density: 2 s on 4 vCPUs (Intel Xeon).", "r²SCAN single point with force-theorem magnetic anisotropy, continued from the converged state (4 atoms, 675 k-points, 5,400-point k-mesh for the non-self-consistent bands, spin-polarised): 72 s on 4 vCPUs (Intel Xeon).", "Together these used 5.7 vCPU-minutes."]}}